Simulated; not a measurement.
{"formula": "NiPt2Zn3", "space_group": "P4/mmm", "property": "Bader charges", "method": {"name": "r²SCAN, with Bader's analysis of the density", "program": "our DFT code", "known_error": "In our tests on over 100 crystals, our DFT code's and VASP's mean charges of an element differed by 0.01 e in the median, and by about 0.3 e at most, in perchlorates, where our DFT code's match a calculation with all the electrons."}, "notes": ["Sites are numbered by element in the order of the structure's list, and are given only where an element's atoms differ by 0.05 e or more.", "A Bader charge is not an oxidation state: in a salt it's usually smaller, and in an alloy it also counts how the atoms share the space.", "Our own script averages the atoms' charges, and gives any maximum of the density on a bond between two like atoms of a non-metal or metalloid to those atoms.", "Electrons between the atoms, as in an electride, count as an atom's unless the density has a maximum there.", "The values leave out spin–orbit coupling."], "values": {"mean_charges_e": {"Ni": -0.23, "Pt": -0.67, "Zn": 0.52}, "charges_of_unlike_sites_e": {"Zn1": 0.66, "Zn2": 0.45}, "mean_basin_volumes_Å3": {"Ni": 12.4, "Pt": 18.0, "Zn": 10.5}}, "structure": {"cell": {"a": 2.838, "c": 9.913}, "sites": [["Ni", "1a", 0, 0, 0], ["Pt", "2g", 0, 0, 0.3229], ["Zn", "1d", 0.5, 0.5, 0.5], ["Zn", "2h", 0.5, 0.5, 0.1488]], "relaxed_in": "r²SCAN", "starting_structure": "a calculated one from the Alexandria database"}, "ground_state": {"method": "r²SCAN", "program": "our DFT code", "energy_above_hull_meV_per_atom": 22, "magnetic_order": "none"}, "run_times": {"this_property": ["Our DFT code, r²SCAN single point with Bader charges (6 atoms, 1,152 k-points): 24 s on 4 vCPUs (AMD EPYC)."]}}